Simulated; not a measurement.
{"formula": "SrCaPo2", "space_group": "R-3m", "property": "spin–orbit splittings at the band edges", "method": {"name": "r²SCAN with spin–orbit coupling", "program": "dft", "known_error": "In our tests on 11 semiconductors with no atom heavier than tellurium, r²SCAN's split-off energies were typically 5% under the measured ones (in Carrier and Wei, arXiv:cond-mat/0403409), while its gaps are usually too narrow, and its spin splittings have had only one test against measurement (Sakano et al., arXiv:1205.3005)."}, "notes": ["The bands, and so the gap, were made self-consistent with spin–orbit coupling, with no atom moved.", "The crystal has an inversion, which with time reversal keeps every level twofold, so no band's spins are split.", "Coordinates of k are in the reciprocal axes of the conventional cell.", "The remaining notes are on the crystal's structure and ground state.", "Nearly all the compounds of Po from which the hull is built are copies of like elements' compounds, so a missing competing phase is likelier than usual.", "Without spin–orbit coupling, the gap in r²SCAN+rVV10 of a compound of Pb, Bi or Po can be far wider than the real one, as it is in PbTe and Bi₂Te₃.", "With spin–orbit coupling a gap in r²SCAN+rVV10 is usually too narrow, so it needn't be nearer the real one than the gap without."], "structure": {"cell": {"a": 4.705, "c": 23.068}, "sites": [["Sr", "3a", 0, 0, 0], ["Ca", "3b", 0, 0, 0.5], ["Po", "6c", 0, 0, 0.2457]], "relaxed_in": "r²SCAN+rVV10", "starting_structure": "a guess, made by putting other elements into another crystal's structure, with its cell estimated from like compounds, by learned potentials and a fit to DFT's volumes"}, "values": {"r²SCAN_gap_without_the_coupling_eV": 1.84, "r²SCAN_gap_with_the_coupling_eV": 1.07, "valence_top_at": "Γ", "conduction_bottom_at": "zone-boundary point k = (0, 0.5, 1)", "valence_spin_splitting_meV": 0, "valence_spin_splitting_coefficient_α_eV_Å": 0, "conduction_spin_splitting_meV": 0, "conduction_spin_splitting_coefficient_α_eV_Å": 0}, "ground_state": {"method": "r²SCAN+rVV10", "program": "dft", "energy_above_hull_meV_per_atom": 5, "magnetic_order": "none"}, "notes_on_the_results": {"notes": ["Without the coupling, the valence edge at Γ has three levels within 16 meV. With it, the second pair of levels there lies 12 meV lower than the first, and the third 1.38 eV lower. The closest fit to one threefold level has a split-off energy of 1.38 eV. That doesn't count as a value, since without the coupling another level lies 1.17 eV lower, and the coupling here may be strong enough to mingle the two.", "Without the coupling, the conduction edge isn't a threefold level that lies clear of the other bands, so it gets no split-off energy."]}, "run_times": {"this_property": ["r²SCAN single point, 2 runs (4 atoms): 4 s (64 k-points) and 10 s (256 k-points) on 4 vCPUs (Intel Xeon).", "r²SCAN single point with band energies, 2 runs (4 atoms, 64 k-points): 5 s (bands at 9 k-points) and 14 s (bands at 48 k-points) on 4 vCPUs (Intel Xeon).", "r²SCAN+SOC single point with band energies (4 atoms, 64 k-points, with a search for the band edges over many further k-points): 58 s on 16 vCPUs (Intel Xeon).", "Together these used 18 vCPU-minutes."]}}